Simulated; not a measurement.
{"material": "amorphous SiO₂/largely crystalline HfO₂ with an oxide layer of 75% Tb and 25% Mg", "family": "dipole layers between amorphous silica and largely crystalline hafnia", "design": {"dopant": "Tb", "codopant": "Mg", "share": 25}, "added_cations_1e14_per_cm2": {"Mg": 1.81, "Tb": 5.44}, "method": "Learned potentials made this structure. NEP89 quenched the two films, and PET-MAD relaxed them, and then, with every mass set to 25 u, melted the middle of the stack at 5000 K, held it at 3200 K for 4.5 ps, cooled it to 1400 K in 9 ps and then to 100 K, and relaxed it. r²SCAN in our DFT code at 500 eV (PAW, Γ point, dipole correction) then relaxed it for up to 12 steps, towards 0.12 eV/Å. Atoms tagged 0 stayed where the potentials put them, and those tagged 2 moved as one body. The undoped stacks' and crystalline oxides' values were calculated beforehand in our DFT code, with the same PAW files. A threshold shift is the vacuum step of a blank, which is the same stack with a layer of HfO₂, less this stack's. The learned potential is poor for open 4f shells, so it melted Y in place of Tb, and only the DFT relaxation tells the two apart. There Tb is trivalent, with its 4f electrons held in the core, so their levels are left out of the gap.", "check_against_measurements": "This method missed its check: for six elements, differences between mean shifts were 0.32 V off, where 0.25 was allowed and predicting no change gives 0.44. That supports a large change's direction, and not its size. The other quantities are unchecked. No measured shift was compared for Tb.", "limits": "There is no silicon channel, gate metal or fixed charge, and the layer was put at the interface by hand. The potentials have no explicit long-range electrostatics. PET-MAD's energies favour large dipoles more than r²SCAN's do, so it probably exaggerates differences between layers. The slab's free faces can set its gap. The melt's height is fixed by an assumed volume for each oxide, which the added thickness mostly repeats.", "note": "This is one small glass. Its step scatters from glass to glass by 0.6 to 1.2 V, depending on the layer, so only the mean of many is a prediction. A state's shares are as our DFT code divides it among the atoms, and another division would give other shares.", "caution": "Some of these results are doubtful; see the notes after them.", "zero_of_the_shifts": "The blank only adds HfO₂ to HfO₂, which should shift nothing, yet its vacuum step lies 0.26 ± 0.05 V from that of the stack with no layer, for an unknown cause. So the zero of these shifts is unsure by about that much, and those from the blank were mostly more negative than the measured ones.", "threshold_shift_of_all_cells_V": {"mean": -0.389, "standard_error": 0.071, "cells": 128, "mean_from_the_stack_with_no_layer": -0.124}, "r2SCAN": {"vacuum_step_hafnia_less_silica_eV": -0.472, "slab_gap_eV": 4.502, "highest_filled_state_shares": {"O": 0.96, "Si": 0.0, "Hf": 0.04, "Tb": 0.0, "Mg": 0.0}, "lowest_empty_state_shares": {"O": 0.61, "Si": 0.13, "Hf": 0.12, "Tb": 0.12, "Mg": 0.01}, "threshold_shift_V": -0.924, "largest_force_left_eV_per_angstrom": 0.288, "dopants": {"Mg": {"effective_coordination_number": 4.7, "oxygen_bond_angstrom": 2.009, "share_of_its_oxygens_on_Si": 0.6, "share_of_its_oxygens_on_Hf": 0.6}, "Tb": {"effective_coordination_number": 5.38, "oxygen_bond_angstrom": 2.294, "share_of_its_oxygens_on_Si": 0.46, "share_of_its_oxygens_on_Hf": 0.68}}, "Si_O_Si_bridges": 40, "oxygens_on_one_Si": 16, "O_O_bonds": 0}, "structure_from_the_learned_potentials": {"cell_angstrom": [10.5, 10.5, 29.0], "elements": "O O Si O Si O O O O O Si Si O O O O O O O Si O O Si O O O O O Si O O O O Si O Si O Si O O Si O O O Si O O O Si O Si Si Si Si Si O O O O O O O O O Si Si Si Si O Si O Si O O O Hf O O O O O O O Hf Hf O O O O O Hf Hf O O O O O O Hf Hf O O Hf O Hf O O Hf Hf O Hf Hf O O Hf O Hf O O Hf O O O O O O Hf O Hf O O Hf O O O Hf O Hf Hf O O Hf Hf O O O O O Tb Tb O Tb Mg O O Tb Tb Mg O Tb O O O", "tags": "1110110010000111110001001100101010111010100110110100000000110000011111112122121211122221112122111121111112211221122212222121222211221112112221121111111111111111111", "positions_angstrom": [[1.688, 4.585, 12.331], [10.16, 4.676, 9.567], [2.309, 0.427, 9.627], [2.556, 7.418, 8.812], [1.308, 1.372, 12.297], [8.302, 7.89, 12.808], [2.048, 0.667, 7.985], [3.734, 3.728, 6.051], [1.489, 9.56, 9.939], [0.396, 8.59, 7.767], [4.088, 7.032, 8.461], [5.14, 9.681, 6.932], [4.251, 5.845, 7.374], [0.894, 10.376, 12.652], [5.204, 0.162, 12.426], [7.852, 0.889, 16.085], [0.328, 7.224, 10.075], [2.991, 6.575, 12.09], [7.866, 5.01, 7.662], [4.957, 4.532, 6.736], [5.914, 10.472, 8.134], [8.255, 10.498, 9.373], [1.022, 4.642, 8.625], [4.654, 8.32, 7.672], [6.215, 1.402, 10.345], [6.131, 9.259, 10.31], [7.579, 8.41, 7.963], [7.849, 2.363, 8.402], [9.414, 0.48, 16.312], [9.134, 9.117, 5.89], [10.476, 2.323, 12.675], [1.551, 3.405, 7.713], [6.522, 5.916, 11.981], [1.189, 8.236, 9.115], [8.422, 0.611, 13.263], [8.002, 6.694, 11.849], [5.982, 8.914, 14.867], [7.139, 3.821, 8.482], [4.361, 4.552, 11.242], [9.204, 5.132, 5.519], [2.777, 5.174, 11.277], [6.347, 9.361, 5.857], [3.873, 10.435, 6.259], [2.216, 4.962, 9.727], [5.553, 7.607, 15.635], [7.524, 7.031, 5.776], [9.424, 5.684, 11.922], [1.685, 1.526, 10.679], [2.306, 0.413, 6.401], [3.861, 0.211, 10.027], [7.704, 5.474, 6.114], [7.001, 9.549, 8.957], [0.225, 5.644, 5.907], [2.143, 3.384, 6.171], [7.676, 8.526, 6.337], [5.615, 3.677, 7.952], [6.231, 4.824, 5.707], [2.024, 1.841, 5.668], [5.036, 6.541, 9.707], [6.81, 4.397, 9.988], [0.423, 7.21, 5.451], [0.58, 5.734, 7.501], [1.295, 9.807, 5.735], [1.266, 4.502, 5.342], [0.193, 8.676, 6.176], [5.653, 5.351, 10.629], [9.738, 6.063, 10.306], [7.742, 1.477, 9.809], [8.268, 6.803, 10.214], [8.817, 2.043, 12.619], [8.627, 2.094, 10.99], [5.292, 0.124, 10.851], [9.12, 6.865, 21.823], [5.757, 5.374, 18.087], [7.37, 9.618, 23.597], [5.623, 8.329, 23.217], [3.861, 0.246, 19.95], [2.125, 4.345, 21.633], [3.832, 5.432, 19.941], [3.874, 1.935, 23.656], [3.861, 7.439, 15.716], [0.539, 3.104, 19.015], [7.232, 8.199, 19.607], [9.127, 3.086, 23.221], [0.372, 0.501, 22.123], [5.628, 4.337, 21.636], [0.376, 1.935, 23.65], [8.8, 2.855, 17.833], [0.398, 8.212, 19.861], [7.262, 2.957, 19.775], [9.121, 8.33, 23.215], [9.118, 9.343, 19.538], [3.868, 9.619, 23.591], [7.372, 7.178, 23.644], [2.675, 2.87, 16.696], [3.717, 0.637, 15.815], [5.619, 2.623, 17.811], [9.139, 7.901, 18.015], [7.372, 5.746, 22.117], [2.3, 6.005, 13.953], [7.42, 0.25, 19.896], [5.919, 7.765, 17.284], [5.564, 9.431, 19.509], [0.367, 0.204, 20.03], [2.136, 9.398, 19.508], [3.869, 7.18, 23.643], [3.872, 4.375, 23.589], [2.134, 4.219, 19.565], [7.3, 1.538, 18.171], [0.368, 9.621, 23.588], [3.871, 5.748, 22.117], [7.429, 6.68, 18.27], [7.565, 5.527, 19.941], [7.376, 1.933, 23.658], [3.873, 0.501, 22.129], [0.374, 4.376, 23.584], [3.479, 2.523, 14.852], [5.626, 9.588, 21.638], [2.123, 6.868, 21.819], [5.627, 3.084, 23.224], [2.125, 1.616, 21.835], [3.639, 2.907, 19.333], [5.622, 6.862, 21.827], [1.842, 5.376, 17.874], [2.12, 9.591, 21.633], [9.125, 4.34, 21.634], [2.125, 3.087, 23.219], [5.625, 1.612, 21.842], [3.871, 1.381, 17.828], [2.458, 1.916, 13.295], [9.123, 1.616, 21.837], [7.374, 0.498, 22.13], [0.348, 5.494, 20.021], [6.25, 6.214, 15.155], [9.293, 5.407, 17.871], [2.121, 8.332, 23.212], [2.11, 0.206, 17.953], [5.496, 3.962, 19.442], [0.371, 5.75, 22.111], [7.377, 4.374, 23.592], [9.116, 9.591, 21.637], [9.043, 4.045, 19.446], [0.326, 6.812, 18.427], [0.373, 7.18, 23.639], [5.446, 2.492, 14.527], [3.772, 4.62, 14.407], [0.067, 1.638, 16.324], [3.92, 8.255, 19.371], [6.031, 4.498, 13.946], [0.454, 3.754, 16.635], [0.756, 4.87, 14.768], [3.864, 6.634, 17.915], [0.428, 1.265, 18.388], [1.846, 8.065, 17.722], [5.581, 0.131, 17.94], [6.328, 0.396, 14.267], [10.01, 9.092, 13.519], [10.344, 4.275, 13.077], [8.252, 3.398, 13.334], [2.211, 9.255, 15.859], [10.144, 9.732, 15.575], [1.372, 7.811, 14.365], [9.267, 0.149, 17.965]]}, "structure_after_r2SCAN": {"cell_angstrom": [10.5, 10.5, 29.0], "elements": "O O Si O Si O O O O O Si Si O O O O O O O Si O O Si O O O O O Si O O O O Si O Si O Si O O Si O O O Si O O O Si O Si Si Si Si Si O O O O O O O O O Si Si Si Si O Si O Si O O O Hf O O O O O O O Hf Hf O O O O O Hf Hf O O O O O O Hf Hf O O Hf O Hf O O Hf Hf O Hf Hf O O Hf O Hf O O Hf O O O O O O Hf O Hf O O Hf O O O Hf O Hf Hf O O Hf Hf O O O O O Tb Tb O Tb Mg O O Tb Tb Mg O Tb O O O", "tags": "1110110010000111110001001100101010111010100110110100000000110000011111112122121211122221112122111121111112211221122212222121222211221112112221121111111111111111111", "positions_angstrom": [[1.696, 4.62, 12.14], [10.183, 4.673, 9.586], [2.295, 0.415, 9.599], [2.556, 7.418, 8.812], [1.412, 1.411, 12.312], [8.155, 8.055, 12.488], [2.048, 0.667, 7.985], [3.734, 3.728, 6.051], [1.467, 9.551, 9.967], [0.396, 8.59, 7.767], [4.088, 7.032, 8.461], [5.14, 9.681, 6.932], [4.251, 5.845, 7.374], [1.211, 10.439, 12.932], [4.916, 0.087, 12.271], [7.794, 0.668, 15.594], [0.293, 7.263, 10.094], [3.159, 6.529, 11.917], [7.866, 5.01, 7.662], [4.957, 4.532, 6.736], [5.914, 10.472, 8.134], [8.258, 10.49, 9.399], [1.022, 4.642, 8.625], [4.654, 8.32, 7.672], [6.241, 1.362, 10.376], [6.103, 9.232, 10.273], [7.579, 8.41, 7.963], [7.849, 2.363, 8.402], [9.333, 0.207, 15.761], [9.134, 9.117, 5.89], [10.528, 2.288, 12.616], [1.551, 3.405, 7.713], [6.49, 5.897, 11.924], [1.189, 8.236, 9.115], [8.406, 0.592, 12.964], [7.912, 6.734, 11.697], [5.961, 8.75, 14.491], [7.139, 3.821, 8.482], [4.367, 4.429, 11.081], [9.204, 5.132, 5.519], [2.841, 5.137, 11.148], [6.347, 9.361, 5.857], [3.873, 10.435, 6.259], [2.269, 4.988, 9.609], [5.544, 7.489, 15.298], [7.524, 7.031, 5.776], [9.371, 5.783, 11.884], [1.669, 1.467, 10.672], [2.306, 0.413, 6.401], [3.863, 0.206, 9.835], [7.704, 5.474, 6.114], [7.001, 9.549, 8.957], [0.225, 5.644, 5.907], [2.143, 3.384, 6.171], [7.676, 8.526, 6.337], [5.615, 3.677, 7.952], [6.231, 4.824, 5.707], [2.024, 1.841, 5.668], [5.059, 6.528, 9.68], [6.832, 4.373, 9.986], [0.423, 7.21, 5.451], [0.58, 5.734, 7.501], [1.295, 9.807, 5.735], [1.266, 4.502, 5.342], [0.193, 8.676, 6.176], [5.633, 5.303, 10.58], [9.713, 6.07, 10.262], [7.755, 1.486, 9.803], [8.226, 6.738, 10.063], [8.871, 2.054, 12.512], [8.675, 2.212, 10.889], [5.226, 0.094, 10.742], [9.02, 6.521, 21.149], [5.599, 5.105, 17.39], [7.27, 9.274, 22.923], [5.523, 7.985, 22.543], [3.761, -0.074, 19.276], [2.024, 4.001, 20.96], [3.744, 5.128, 19.286], [3.774, 1.591, 22.982], [3.924, 7.09, 15.105], [0.449, 2.799, 18.434], [7.177, 7.84, 18.976], [9.026, 2.742, 22.547], [0.272, 0.157, 21.449], [5.528, 3.993, 20.963], [0.276, 1.591, 22.976], [8.751, 2.558, 17.212], [0.275, 7.876, 19.191], [7.204, 2.642, 19.17], [9.021, 7.986, 22.542], [8.993, 8.98, 18.888], [3.767, 9.275, 22.917], [7.271, 6.834, 22.97], [2.604, 2.71, 16.426], [3.732, 0.561, 15.329], [5.537, 2.365, 17.218], [9.014, 7.596, 17.313], [7.272, 5.402, 21.443], [2.438, 6.033, 13.776], [7.332, -0.105, 19.262], [5.65, 7.697, 16.966], [5.488, 9.021, 18.821], [0.291, -0.131, 19.387], [2.001, 9.072, 18.847], [3.769, 6.836, 22.969], [3.772, 4.031, 22.915], [2.092, 3.873, 18.889], [7.215, 1.249, 17.627], [0.268, 9.276, 22.914], [3.77, 5.404, 21.443], [7.299, 6.377, 17.513], [7.42, 5.188, 19.195], [7.276, 1.589, 22.984], [3.772, 0.157, 21.455], [0.274, 4.032, 22.911], [3.62, 2.566, 14.661], [5.526, 9.244, 20.965], [2.023, 6.524, 21.145], [5.526, 2.739, 22.55], [2.025, 1.271, 21.161], [3.654, 2.593, 18.902], [5.522, 6.518, 21.153], [1.752, 5.121, 17.279], [2.019, 9.247, 20.959], [9.024, 3.996, 20.96], [2.025, 2.743, 22.545], [5.525, 1.268, 21.168], [3.83, 1.09, 17.437], [2.57, 2.181, 13.086], [9.023, 1.272, 21.163], [7.274, 0.154, 21.456], [0.225, 5.19, 19.342], [6.622, 6.23, 15.185], [9.234, 5.081, 17.167], [2.021, 7.988, 22.539], [2.023, -0.036, 17.333], [5.461, 3.726, 18.808], [0.271, 5.406, 21.438], [7.276, 4.03, 22.918], [9.016, 9.247, 20.963], [8.967, 3.772, 18.804], [0.226, 6.531, 17.724], [0.272, 6.836, 22.965], [5.586, 2.437, 14.267], [3.965, 4.588, 14.231], [0.071, 1.279, 15.733], [3.751, 7.942, 18.87], [6.242, 4.418, 13.913], [0.312, 3.487, 16.116], [0.833, 4.907, 14.527], [3.677, 6.389, 17.359], [0.346, 0.974, 17.818], [1.739, 7.848, 17.042], [5.534, -0.122, 17.368], [6.244, 0.278, 13.961], [10.14, 8.902, 12.973], [10.403, 4.322, 12.888], [8.371, 3.416, 13.272], [1.961, 9.516, 15.199], [10.0, 9.426, 15.03], [1.352, 7.753, 13.866], [9.204, -0.15, 17.386]]}, "notes_on_the_results": {"known_limit": "Where our DFT code holds a lanthanide's 4f shell in the core, it uses pslibrary's PAW files with an added f projector. That projector was set by agreement with VASP, so a repeat in VASP isn't wholly independent. "}, "run_times": ["melt and quench of 2 cells with the learned potential PET-MAD, 64 runs (163 atoms): 2,876 to 5,284 s each on 4 vCPUs (AMD EPYC, Intel Xeon).", "r²SCAN relaxation in our DFT code, 128 runs (163 atoms): 132 to 1,214 s each on 16 vCPUs (AMD EPYC, Intel Xeon).", "HSE06 single point in our DFT code, 4 runs (163 atoms): 536 to 1,090 s each on 16 vCPUs (AMD EPYC, Intel Xeon)."]}